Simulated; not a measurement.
{"formula": "CsInPuSe3", "space_group": "P2_1/m", "property": "relaxed structure and formation energy", "method": {"name": "r²SCAN+rVV10", "program": "dft", "known_error": "On compounds of Pa to Cm in our tests, with or without rVV10, it missed over 50 measured formation enthalpies by 0.07 to 0.08 eV per atom and 147 volumes by 2.2% on average."}, "notes": ["A learned potential took the relaxation's first steps, and DFT finished it. No distortion of lower symmetry was looked for, except any that an order of spins or orbitals brings, so the crystal may be unstable against one.", "The values with spin–orbit coupling rest on a further run, with no atom moved and the spins started along c. All the others leave it out. With Pa to Cm we haven't tested the coupling's effect on the formation energy against measurement, and it can differ much between functionals and between programs.", "The hull is built from a list of measured and predicted phases of these elements, in the same method. Most of those were relaxed by a learned potential and then loosely by DFT, which in a few left the potential's cell as it was.", "In our tests the cohesive energies of Th to Cm missed by up to 1 eV per atom.", "The density takes Pu's mass number as 244.", "The states at the Fermi level are averaged over about 0.1 eV.", "A label such as Se1 counts that element's sites, in the structure's order.", "The formation energy is relative to bcc Cs, fcc In, distorted δ-Pu (not its usual form, antiferromagnetic in r²SCAN+rVV10, unlike the real metal) and trigonal Se.", "Our list of phases has no other structure of this formula, so none was compared.", "A partly filled 5f shell has several states in r²SCAN, and a calculation can end in one that is up to 0.1 eV per atom above the lowest, with another gap and another ranking of the magnetic orders.", "The moments on plutonium are the spins alone, without the orbital moment, which opposes the spin and is usually as large or larger. The real moments on plutonium, and their order, may be quite different, or they may vanish. With five 5f electrons plutonium's real moment is about 1 μB at most, and with six it is zero, so a larger spin here doesn't mean a larger real moment.", "Plutonium has no stable isotope, so this crystal is radioactive.", "r²SCAN puts the filled 5f levels of plutonium too high and the empty ones too low, which can close a gap, and then makes its magnetic order unreliable.", "r²SCAN+rVV10 can give a metal moments that are too large, or that the real one lacks, and can choose the wrong order."], "caution": "Some of these results are doubtful; see the notes after them.", "values": {"formation_energy_eV_per_atom": -1.386, "energy_above_hull_meV_per_atom": 77, "cohesive_energy_eV_per_atom": 3.93, "band_gap_eV": 0.0, "states_at_fermi_level_per_eV_per_atom": 0.41, "unenhanced_sommerfeld_coefficient_mJ_per_K2_per_mol_of_atoms": 0.96, "density_g_per_cm3": 5.91, "volume_Å3_per_atom": 34.11, "magnetic_order": "ferromagnetic", "kind_of_order_is_decided_in_this_method": false, "net_moment_μB_per_formula_unit": 4.65, "formation_energy_with_spin_orbit_eV_per_atom": -1.378, "band_gap_with_spin_orbit_eV": 0.0, "states_at_fermi_level_with_spin_orbit_per_eV_per_atom": 0.38, "dimensions_of_bonding": 3, "is_polar": false, "nearest_neighbours_Å": {"In–Se": 2.66, "Pu–Se": 2.86, "Cs–Se": 3.59}, "neighbours": {"Cs": "7 Se at 3.59 to 3.93 Å and 1 In at 3.79 Å", "In": "3 Se (1 at 2.66 and 2 at 2.76 Å) and 2 In at 3.10 Å [InSe₃, with angles of 95 and 99°]", "Pu": "6 Se at 2.86 to 2.92 Å [PuSe₆ octahedron, angles 84 to 96°]", "Se1": "1 In at 2.66 Å, 2 Pu at 2.91 Å and 2 Cs at 3.70 Å", "Se2": "3 Pu (1 at 2.86 and 2 at 2.88 Å) and 2 Cs at 3.59 Å", "Se3": "2 In at 2.76 Å, 1 Pu at 2.92 Å and 3 Cs (1 at 3.75 and 2 at 3.93 Å)"}, "shortest_distances_of_other_pairs_Å": {"In–Pu": 3.81}, "lowest_mixture_of_other_formulas": [{"formula": "CsInSe2", "space_group": "C2/c", "share_of_atoms": 0.5, "formation_energy_eV_per_atom": -1.158, "structure_is_from": "the Materials Project"}, {"formula": "Pu3Se4", "space_group": "I-43d", "share_of_atoms": 0.292, "formation_energy_eV_per_atom": -1.984, "structure_is_from": "the Materials Project"}, {"formula": "CsPuSe2", "space_group": "P6_3/mmc", "share_of_atoms": 0.167, "formation_energy_eV_per_atom": -1.832, "structure_is_from": "Alexandria"}, {"formula": "In", "share_of_atoms": 0.042}], "energy_above_that_mixture_meV_per_atom": 77}, "structure": {"cell": {"a": 9.164, "b": 4.081, "c": 11.488, "beta": 107.7}, "sites": [["Cs", "2e", 0.2416, 0.25, 0.2845], ["In", "2e", 0.1214, 0.25, 0.5723], ["Pu", "2e", 0.6511, 0.25, 0.1519], ["Se", "2e", 0.1116, 0.25, 0.8015], ["Se", "2e", 0.5808, 0.25, 0.8917], ["Se", "2e", 0.6701, 0.25, 0.41]], "relaxed_in": "r²SCAN+rVV10", "before_relaxation": {"source": "a calculated one from the Alexandria database", "space_group": "P2_1/m", "cell": {"a": 9.279, "b": 4.152, "c": 11.619, "beta": 109.02}, "sites": [["Cs", "2e", 0.2361, 0.25, 0.2778], ["In", "2e", 0.1238, 0.25, 0.5739], ["Pu", "2e", 0.6467, 0.25, 0.1503], ["Se", "2e", 0.123, 0.25, 0.8067], ["Se", "2e", 0.577, 0.25, 0.8927], ["Se", "2e", 0.6667, 0.25, 0.4048]]}}, "notes_on_the_results": {"notes": ["Through its 3 Se, In shares edges with 2 Pu, and corners with 2 In (In–Se–In 95°). Through its 6 Se, Pu shares edges with 2 In and 4 Pu. That count leaves out Cs.", "The magnetic order is undecided, since the lowest states are too close to rank with confidence."]}, "run_times": {"relaxation_and_ground_state": ["The learned potential PET-OMat, first guess at the structure, which DFT may not use (12 atoms): 9 s on 4 vCPUs (AMD EPYC).", "r²SCAN+rVV10 single point (12 atoms, 30 k-points, spin-polarised): 2.5 min on 4 vCPUs (Intel Xeon).", "r²SCAN+rVV10 single point, 17 runs (spin-polarised): from 59 s (12 atoms, 120 k-points, light settings) to 12 min (24 atoms, 120 k-points) on 16 vCPUs (Intel Xeon), summing to 64 min.", "r²SCAN+rVV10 relaxation, 2 runs (spin-polarised): 8.3 min (12 atoms, 96 k-points, 8 steps) and 13 min (24 atoms, 48 k-points, 6 steps) on 16 vCPUs (Intel Xeon).", "r²SCAN+rVV10 single point with band energies (12 atoms, 240 k-points, bands at 179 k-points, spin-polarised): 6.1 min on 16 vCPUs (Intel Xeon).", "r²SCAN+rVV10 single point with density of states (12 atoms, 48 k-points, 384-point k-mesh for the density of states, spin-polarised): 96 s on 16 vCPUs (Intel Xeon).", "r²SCAN+rVV10+SOC single point with density of states (12 atoms, 48 k-points, 384-point k-mesh for the density of states): 14 min on 16 vCPUs (Intel Xeon).", "Together these used 29 vCPU-hours."]}}